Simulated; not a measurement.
{"formula": "K2SmMoO4(PO4)", "space_group": "Ibca", "property": "orbital make-up of the electronic states", "method": {"name": "r²SCAN, with Löwdin's projections of the states", "program": "our DFT code", "known_error": "In our tests on 61 crystals, our DFT code and VASP agreed within 0.05 eV on a centre and 1 point on a share nine times in ten, but another choice of orbitals often changes a share by 10 to 60% of itself, and typically moves a centre by 0.1 eV, or by 0.3 for an early metal's d and 0.7 for a metal's p."}, "notes": ["Our DFT code projects the states on free atoms' orbitals, made orthogonal by Löwdin's method, and our own script averages over energy, so counts and shares are approximate.", "A shell's centre is the mean energy of the middle 80% of its filled states, over all its element's atoms, and its marks are the means around their 10% and 90% points. Its count includes its share of the bonds, so a formally empty shell has one too.", "What a shell has below the lowest energy that is counted, as in the 2s bands of N, O and F, is left out, so its count can be short.", "Energies are from the valence-band top, and states are counted down to −12 eV, or −17 for K 3p. A shell may have gaps between its marks, so its centre is a mean and needn't be a level. Weight in a distant band can pull a mark far out, and the centre too.", "The shares of the highest filled and the lowest empty state are means over any states that are degenerate with them. Those within 0.3 eV can differ, since a flatter band nearby can outweigh that state.", "The rest of the states lies in shells that aren't named, such as most elements' outer s, or in no orbital, as between the atoms. Most metals' empty p shells aren't projected on, so their neighbours' counts and shares take in part of that weight.", "The d shell of Sm is wide enough to take in part of the neighbours' states, so its weight in the filled states can be too high.", "The remaining notes are on the crystal's structure and ground state.", "Sm is calculated as trivalent, with its 4f electrons held in the core, so their moment and levels are left out. Its PAW file is pslibrary's, regenerated with an added f projector that was set by agreement with VASP.", "Sm's empty 4f level may really lie below the conduction band, and narrow the gap.", "The gap in r²SCAN is usually too narrow, unless a real 4f level lies inside it."], "values": {"filled_shells": {"K 3p": {"electrons_per_atom": 6.0, "centre_eV": -11.1, "lower_mark_eV": -11.2, "upper_mark_eV": -11.0}, "Sm 5d": {"electrons_per_atom": 1.2, "centre_eV": -2.89, "lower_mark_eV": -5.4, "upper_mark_eV": -0.8}, "Mo 4d": {"electrons_per_atom": 3.4, "centre_eV": -3.5, "lower_mark_eV": -3.9, "upper_mark_eV": -3.2}, "P 3p": {"electrons_per_atom": 1.0, "centre_eV": -4.52, "lower_mark_eV": -5.1, "upper_mark_eV": -2.9}, "O 2p": {"electrons_per_atom": 4.9, "centre_eV": -1.96, "lower_mark_eV": -4.5, "upper_mark_eV": -0.4}}, "shares_within_0.3_eV_of_the_valence_band_top_percent": {"O 2p": 97, "Sm 5d": 1, "the rest": 2}, "shares_within_0.3_eV_of_the_conduction_band_bottom_percent": {"Mo 4d": 55, "O 2p": 35, "Sm 5d": 2, "the rest": 8}, "shares_of_the_highest_filled_state_percent": {"O 2p": 97, "Sm 5d": 1, "the rest": 2}, "shares_of_the_lowest_empty_state_percent": {"Mo 4d": 54, "O 2p": 30, "Sm 5d": 3, "the rest": 13}}, "structure": {"cell": {"a": 7.016, "b": 12.304, "c": 19.767}, "sites": [["K", "16f", 0.0324, 0.0788, 0.1556], ["Sm", "8d", 0.25, 0.325, 0], ["Mo", "8e", 0, 0.25, 0.3328], ["P", "8d", 0.25, 0.0705, 0], ["O", "16f", 0.0541, 0.1363, 0.7829], ["O", "16f", 0.0796, 0.1494, 0.0091], ["O", "16f", 0.2052, 0.2211, 0.3835], ["O", "16f", 0.2284, 0.0036, 0.5618]], "relaxed_in": "r²SCAN", "starting_structure": "a measured one from the Crystallography Open Database"}, "ground_state": {"method": "r²SCAN", "program": "our DFT code", "energy_above_hull_meV_per_atom": 0, "magnetic_order_without_4f_moments": "none"}, "notes_on_the_results": {"notes": ["The highest energy at which K 3p holds most of the states is −10.97 eV, and the next band begins 3.50 eV above that."]}, "run_times": {"this_property": ["Our DFT code, r²SCAN single point with density of states (52 atoms, 4×4×4 k-mesh, 9×9×9 k-mesh for the density of states): 7.1 min on 16 vCPUs (AMD EPYC)."]}}